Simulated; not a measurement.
{"formula": "Ca2Ru5Ga9", "space_group": "I4/mmm", "property": "relaxed structure and formation energy", "method": {"name": "r²SCAN", "program": "dft", "known_error": "On alloys and other crystals with few anions or none in our tests, it missed measured formation enthalpies by 0.05 eV per atom and volumes by 1.5% on average. Its competing phases and elements may have used any of our builds. Put on one zero, their energies agreed within 0.13 meV per atom in nine of ten, but about one magnetic run in fifty ended in another state."}, "notes": ["A learned potential took the relaxation's first steps, and DFT finished it. No distortion of lower symmetry was looked for, except any that an order of spins or orbitals brings, so the crystal may be unstable against one.", "The hull is built from a list of measured and predicted phases of these elements, in the same method. Most of those were relaxed by a learned potential and then loosely by DFT, which in a few left the potential's cell as it was.", "In our tests the cohesive energies of 22 transition metals missed by 0.4 eV per atom on average, and a compound carries its elements' errors in proportion.", "The states at the Fermi level are averaged over about 0.1 eV.", "A label such as Ru1 counts that element's sites, in the structure's order.", "The formation energy is relative to fcc Ca, hcp Ru and α-Ga.", "Our list of phases has no other structure of this formula, so none was compared."], "structure": {"cell": {"a": 6.164, "c": 13.273}, "sites": [["Ca", "4c", 0, 0.5, 0], ["Ru", "2a", 0, 0, 0], ["Ru", "4d", 0, 0.5, 0.25], ["Ru", "4e", 0, 0, 0.3185], ["Ga", "2b", 0, 0, 0.5], ["Ga", "16m", 0.2093, 0.2093, 0.1488]], "relaxed_in": "r²SCAN", "before_relaxation": {"source": "a calculated one, made by putting other elements into a structure from the Materials Project or the Crystallography Open Database and relaxing it with the learned potential PET-OMat", "space_group": "I4/mmm", "cell": {"a": 6.208, "c": 13.504}, "sites": [["Ca", "4c", 0, 0.5, 0], ["Ru", "2a", 0, 0, 0], ["Ru", "4d", 0, 0.5, 0.25], ["Ru", "4e", 0, 0, 0.3206], ["Ga", "2b", 0, 0, 0.5], ["Ga", "16m", 0.2099, 0.2099, 0.1479]]}}, "values": {"formation_energy_eV_per_atom": -0.472, "energy_above_hull_meV_per_atom": 0, "cohesive_energy_eV_per_atom": 4.3, "band_gap_eV": 0.0, "states_at_fermi_level_per_eV_per_atom": 0.25, "unenhanced_sommerfeld_coefficient_mJ_per_K2_per_mol_of_atoms": 0.6, "density_g_per_cm3": 7.99, "volume_Å3_per_atom": 15.76, "magnetic_order": "none", "dimensions_of_bonding": 3, "is_polar": false, "nearest_neighbours_Å": {"Ru–Ga": 2.41, "Ca–Ga": 2.96}, "neighbours": {"Ca": "10 Ga (8 at 2.96 and 2 at 3.08 Å) and 4 Ru (2 at 3.08 and 2 at 3.32 Å)", "Ru1": "8 Ga at 2.69 Å and 4 Ca at 3.08 Å [cuboctahedron]", "Ru2": "8 Ga at 2.58 Å, 4 Ru at 3.21 Å and 2 Ca at 3.32 Å", "Ru3": "9 Ga (1 at 2.41, 4 at 2.57 and 4 at 2.90 Å) and 4 Ru at 3.21 Å", "Ga1": "2 Ru at 2.41 Å (180° apart), 4 Ca at 3.08 Å and 8 Ga at 3.21 Å", "Ga2": "5 Ru at 2.57 to 2.90 Å, 4 Ga (2 at 2.58, 1 at 2.78 and 1 at 3.21 Å) and 2 Ca at 2.96 Å"}, "lowest_mixture_of_other_formulas": [{"formula": "CaRuGa2", "space_group": "Pnma", "share_of_atoms": 0.5, "formation_energy_eV_per_atom": -0.491, "structure_is_by_analogy": true}, {"formula": "RuGa2", "space_group": "Fddd", "share_of_atoms": 0.469, "formation_energy_eV_per_atom": -0.439, "structure_is_from": "the Materials Project"}, {"formula": "Ru", "share_of_atoms": 0.031}], "energy_above_that_mixture_meV_per_atom": -21}, "notes_on_the_results": {"notes": ["The relaxed crystal is itself among the listed phases, one built by analogy with a form of Sm₂Ru₅Ga₉.", "No lower state came from starting with parallel spins."]}, "run_times": {"relaxation_and_ground_state": ["The learned potential PET-MAD, first guess at the structure, which DFT may not use (16 atoms): 12 s on 4 vCPUs (Intel Xeon).", "r²SCAN single point, 5 runs (16 atoms): from 12 s (147 k-points, spin-polarised, light settings) to 34 s (392 k-points) on 4 vCPUs, summing to 94 s.", "r²SCAN relaxation (16 atoms, 147 k-points, 5 steps): 30 s on 4 vCPUs (Intel Xeon Platinum 8375C).", "r²SCAN single point with band energies (16 atoms, 200 k-points, bands at 99 k-points): 39 s on 4 vCPUs (Intel Xeon 6975P-C).", "Together these used 12 vCPU-minutes."]}}